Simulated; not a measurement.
{"formula": "La2NiSnO6", "space_group": "P2_1/c", "property": "effective masses", "method": {"name": "r²SCAN+U without spin–orbit coupling or phonons, as the bare bands' conductivity masses, averaged over each edge's carriers at 300 K", "program": "The DFT code and BoltzTraP2 26.3.1", "known_error": "We have no test on magnets, whose masses depend strongly on the functional and the U."}, "notes": ["A carrier's mass is the harmonic mean over directions.", "The distance to the next band is the least at one k-point, among the states within 0.1 eV of the edge.", "The masses are averaged over magnetic domains.", "The moments are held in their order, which a real crystal may have lost at 300 K. Another order, even of nearly the same energy, can halve or double a heavy mass.", "These masses can depend strongly on the U, and with the same U two codes differed by a quarter in one of our tests. Real carriers in such a crystal may hop as small polarons, which are left out.", "The remaining notes are on the crystal's structure and ground state.", "In our tests on oxides of divalent Mn or Ni, the gap in r²SCAN with a U was mostly too narrow, by up to 1.8 eV.", "r²SCAN+U can choose the wrong magnetic order, or give one to a crystal that really has none."], "values": {"electron_mass_mₑ": 2.4, "electron_masses_by_direction_mₑ": {"at 3° from the normal to the ab plane": 1.6, "along b": 3.1, "at 3° from a": 3.3}, "electron_density_of_states_mass_mₑ": 3.0, "effective_density_of_conduction_states_at_300_K_per_cm3": 1.3e+20, "distance_to_the_next_conduction_band_of_its_spin_eV": 0.13, "hole_mass_mₑ": 1.4, "hole_masses_by_direction_mₑ": {"at 3° from the normal to the ab plane": 1.1, "along b": 1.6, "at 3° from a": 1.7}, "hole_density_of_states_mass_mₑ": 2.7, "effective_density_of_valence_states_at_300_K_per_cm3": 1.1e+20, "distance_to_the_next_valence_band_of_its_spin_eV": 0.05}, "structure": {"cell": {"a": 5.632, "b": 5.738, "c": 9.773, "beta": 124.9}, "sites": [["La", "4e", 0.238, 0.0449, 0.7493], ["Ni", "2a", 0, 0, 0], ["Sn", "2d", 0.5, 0, 0.5], ["O", "4e", 0.1593, 0.2043, 0.4516], ["O", "4e", 0.2471, 0.7087, 0.4502], ["O", "4e", 0.3439, 0.0269, 0.2516]], "relaxed_in": "r²SCAN+U (U = 2.4 eV on Ni)", "starting_structure": "a calculated one from the Alexandria database"}, "ground_state": {"method": "r²SCAN+U", "program": "dft", "energy_above_hull_meV_per_atom": 4, "magnetic_order": "antiferromagnetic"}, "notes_on_the_results": {"notes": ["The magnetic cell is twice as large as the crystal's primitive cell. That folds the bands, so the next band can be the same one, brought from another wavevector."]}, "run_times": {"this_property": ["r²SCAN+U single point with band energies, 8 runs (40 atoms, 96 k-points, spin-polarised): from 2.6 min (bands at 50 k-points) to 5.8 min (bands at 262 k-points) on 16 vCPUs (AMD EPYC), summing to 30 min.", "BoltzTraP2, band interpolation and Boltzmann transport (40 atoms, 16 bands, 573 irreducible k-points): 6 s on 4 vCPUs (AMD EPYC).", "Together these used 8.1 vCPU-hours."]}}